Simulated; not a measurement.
{"formula": "Y2IrPd", "space_group": "P4/mmm", "property": "electric field gradients and quadrupole couplings", "method": {"name": "r²SCAN", "program": "our DFT code", "known_error": "These runs use's own PAW data, which differ from the ground state's."}, "notes": ["The gradients are for atoms at rest. Vzz is the tensor's principal value of largest size. A coupling is the size of eQVzz/h, for the isotope's tabulated quadrupole moment Q (Stone, IAEA, INDC(NDS)-0833, 2021).", "Spin–orbit coupling is left out, which can move the gradients at and beside Ir. In our tests it moved some heavy elements' by next to nothing, and Bi's in Bi₂Se₃ by over half."], "caution": "Some of these results are doubtful; see the notes after them.", "values": {"sites": {"Y": {"Vzz_1e21_V_per_m2": -0.73, "asymmetry": 0.0}, "Ir": {"Vzz_1e21_V_per_m2": 4.79, "asymmetry": 0.0, "Vzz_axis": "along c", "isotope": "191Ir", "quadrupole_coupling_size_MHz": 94.5, "highest_NQR_line_MHz": 47.3}, "Pd": {"Vzz_1e21_V_per_m2": -1.28, "asymmetry": 0.0, "isotope": "105Pd", "quadrupole_coupling_size_MHz": 20.5, "highest_NQR_line_MHz": 6.15}}}, "structure": {"cell": {"a": 3.433, "c": 7.027}, "sites": [["Y", "2g", 0, 0, 0.2406], ["Ir", "1c", 0.5, 0.5, 0], ["Pd", "1d", 0.5, 0.5, 0.5]], "relaxed_in": "r²SCAN", "starting_structure": "a calculated one from the Alexandria database"}, "ground_state": {"method": "r²SCAN", "program": "our DFT code", "energy_above_hull_meV_per_atom": 29, "magnetic_order": "none"}, "notes_on_the_results": {"notes": ["By Löwdin's projections in our DFT code, Ir's d orbitals hold 8.15 electrons, and dxy + dx²−y² − (dxz + dyz)/2 − dz² is −0.02, with z along the axis of Vzz. These counts move charge from anions to cations, so they compare only between sites with like neighbours, and to about 0.03 electron. A positive imbalance makes Vzz more positive, but uneven p orbitals, which aren't counted, often outweigh it.", "The gradient at Pd is what is left of large parts that cancel. In our repeats of gradients over 0.3 × 10²¹ V/m² that passed our other checks, our DFT code's and VASP's sizes differed by over a quarter at 3 of 36 sites of Pd.", "The gradient at Ir is less sure than the known error says.", "At Y and Pd, a coarser mesh of k-points may change the gradient by up to a quarter, or by 0.04 × 10²¹ V/m² where it is small.", "The remaining notes are on the crystal's structure and ground state.", "The crystal lies 29 meV per atom above another structure of this formula, one from the Materials Project in space group Fm-3m."]}, "run_times": {"this_property": ["Our DFT code, r²SCAN single point with electric field gradients (4 atoms, 11,638 k-points): 43 s on 4 vCPUs (Intel Xeon).", "Our DFT code, r²SCAN single point with electric field gradients on a coarser k-mesh as a check (4 atoms, 4,624 k-points): 38 s on 4 vCPUs (Intel Xeon).", "Our DFT code, r²SCAN single point (4 atoms, 2,560 k-points): 15 s on 4 vCPUs (AMD EPYC).", "Together these used 6.4 vCPU-minutes."]}}